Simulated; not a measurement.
{"formula": "MnGa2Br4Cl4", "space_group": "C2/m", "property": "orbital make-up of the electronic states", "method": {"name": "r²SCAN+U+rVV10 (U = 1.7 eV on Mn), with Löwdin's projections of the states", "program": "our DFT code", "known_error": "In our tests on eleven compounds of Cr to Ni, VASP's U, which acts on other orbitals than our DFT code's, gave the d states 1 to 9 points more of the valence edge, in one made the lowest empty state another band's, and moved the d states' centre up by up to 0.4 eV and the anion's p down by up to 0.6 in the five where those were compared, while another choice of orbitals often changes a share by 10 to 60% of itself."}, "notes": ["Our DFT code projects the states on free atoms' orbitals, made orthogonal by Löwdin's method, and our own script averages over energy, so counts and shares are approximate.", "A shell's centre is the mean energy of the middle 80% of its filled states, over all its element's atoms, and its marks are the means around their 10% and 90% points. Its count includes its share of the bonds, so a formally empty shell has one too.", "The U lowers the filled states of the shell that it acts on and raises the empty ones, so these figures depend on its size.", "The shares of the highest filled and the lowest empty state are means over any states that are degenerate with them. Those within 0.3 eV can differ, since a flatter band nearby can outweigh that state.", "The rest of the states lies in shells that aren't named, such as most elements' outer s, or in no orbital, as between the atoms. Most metals' empty p shells aren't projected on, so their neighbours' counts and shares take in part of that weight.", "These states are calculated without spin–orbit coupling, which would split Br 4p.", "The remaining notes are on the crystal's structure and ground state.", "In our tests on five chlorides and bromides, the gap in r²SCAN with a U was up to 1.5 eV too narrow.", "r²SCAN+U+rVV10 can choose the wrong magnetic order, or give one to a crystal that really has none."], "caution": "The crystal's structure or ground state is in some doubt; see the notes after the results.", "values": {"filled_shells": {"Mn 3d": {"electrons_per_atom": 5.2, "centre_eV": -2.89, "lower_mark_eV": -4.0, "upper_mark_eV": -0.8}, "Ga 4s": {"electrons_per_atom": 0.9, "centre_eV": -7.63, "lower_mark_eV": -15.0, "upper_mark_eV": -5.0}, "Ga 4p": {"electrons_per_atom": 1.6, "centre_eV": null, "lower_mark_eV": null, "upper_mark_eV": -1.8}, "Br 4p": {"electrons_per_atom": 5.3, "centre_eV": -1.3, "lower_mark_eV": -3.7, "upper_mark_eV": -0.2}, "Cl 3p": {"electrons_per_atom": 5.4, "centre_eV": -2.4, "lower_mark_eV": -4.4, "upper_mark_eV": -0.9}}, "shares_within_0.3_eV_of_the_valence_band_top_percent": {"Br 4p": 71, "Cl 3p": 18, "Mn 3d": 10, "Ga 4p": 1, "the rest": 1}, "shares_within_0.3_eV_of_the_conduction_band_bottom_percent": {"Ga 4s": 38, "Br 4p": 19, "Mn 3d": 17, "Cl 3p": 10, "Ga 4p": 1, "the rest": 14}, "shares_of_the_highest_filled_state_percent": {"Br 4p": 64, "Cl 3p": 19, "Mn 3d": 16, "the rest": 1}, "shares_of_the_lowest_empty_state_percent": {"Ga 4s": 42, "Br 4p": 19, "Cl 3p": 12, "Mn 3d": 9, "the rest": 18}}, "structure": {"cell": {"a": 12.551, "b": 8.176, "c": 6.169, "beta": 92.69}, "sites": [["Mn", "2a", 0, 0, 0], ["Ga", "4i", 0.1858, 0, 0.6313], ["Br", "4i", 0.1841, 0, 0.2517], ["Br", "4i", 0.3595, 0, 0.755], ["Cl", "8j", 0.0889, 0.205, 0.7566]], "relaxed_in": "r²SCAN+U+rVV10 (U = 1.7 eV on Mn)", "starting_structure": "a calculated one from the Open Quantum Materials Database"}, "ground_state": {"method": "r²SCAN+U+rVV10", "program": "our DFT code", "energy_above_hull_meV_per_atom": 7, "magnetic_order": "antiferromagnetic"}, "notes_on_the_results": {"notes": ["Part of Ga 4p lies far down, among the s bands, which pull its lower mark down to −15.0 eV, and can pull its centre too, which comes out at −6.86 eV, so neither is given as a value.", "Energies are from the valence-band top, and states are counted down to −12 eV, or −17 for Ga 4s, Ga 4p, Br 4p and Cl 3p. A shell may have gaps between its marks, so its centre is a mean and needn't be a level. Weight in a distant band can pull a mark far out, and the centre too.", "The remaining notes are on the crystal's structure and ground state.", "The crystal's relaxation moved far from the starting structure."]}, "run_times": {"this_property": ["Our DFT code, r²SCAN+U+rVV10 single point with density of states (22 atoms, 4×4×4 k-mesh, 8×8×8 k-mesh for the density of states, spin-polarised): 15 min on 16 vCPUs (Intel Xeon)."]}}